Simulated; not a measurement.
{"formula": "SrCuZn11", "space_group": "C2/m", "property": "optical response and colour of a metal", "method": {"name": "r²SCAN", "program": "dft", "known_error": "In our tests on 21 metals, its reflectance near 633 nm missed the measured one by 4 percentage points in the median, but by 19 to 28 in copper, TiN and AuAl₂, and in an earlier test by 38 in VN."}, "notes": ["The spectrum is that of independent particles, without local fields or spin–orbit coupling. The free electrons' damping isn't calculated, but taken as 0.1 eV. The transitions between bands are smeared by 0.1 eV, and their lifetimes, which would smooth peaks and dips, are left out.", "A reflectance is a flat surface's at normal incidence, and the colour is that of its mirror reflection in daylight. They and ε are means over polarisations. The film is free-standing and has that mean ε, and the sunlight is AM1.5G. The sphere is far smaller than the wavelength, and a value for a range is a mean over photon energy.", "The lowest plasmon is taken as the first energy at which ε₁ rises through zero with an ε₂ under 2, or under 5 if that zero is sharp. The strongest peak of energy loss can lie far higher. Over 8 eV ε₁ often grazes zero, so the plasmon can be many eV wide, and another zero could have counted. Its energy hasn't been tested against measurement."], "structure": {"cell": {"a": 5.025, "b": 12.672, "c": 6.836, "beta": 111.34}, "sites": [["Sr", "2a", 0, 0, 0], ["Cu", "2d", 0, 0.5, 0.5], ["Zn", "2c", 0, 0, 0.5], ["Zn", "4e", 0.25, 0.25, 0], ["Zn", "8j", 0.1126, 0.3866, 0.2329], ["Zn", "8j", 0.1863, 0.1765, 0.3586]], "relaxed_in": "r²SCAN", "starting_structure": "a calculated one from the Alexandria database"}, "values": {"unscreened_plasma_energy_of_free_electrons_eV": 5.95, "least_unscreened_plasma_energy_over_polarisations_eV": 5.29, "polarisation_of_plasmon_and_onset": "in the direction in which the crystal conducts best", "lowest_plasmon_eV": 11.77, "interband_onset_eV": null, "reflectance_percent": {"450 nm": 73, "550 nm": 72, "633 nm": 73, "650 nm": 74}, "permittivity_at_633_nm": {"ε1": -18, "ε2": 27}, "interband_ε2": {"0.5 eV": 116, "0.75 eV": 72, "1 eV": 46, "1.25 eV": 33, "1.5 eV": 33, "2 eV": 26, "3 eV": 11, "5 eV": 3.7}, "plasmonic_quality_−ε1/ε2_at_633_nm": 0.68, "colour_CIELAB": {"L*": 88, "a*": 1, "b*": 0, "C*": 1}, "sunlight_absorbed_by_an_opaque_piece_percent": 24, "daylight_through_a_10_nm_film_percent": 15, "width_of_hyperbolic_range_eV": 0.0, "absorption_of_a_small_sphere_in_water_um2_per_um3": {"400 to 700 nm": 9.9, "700 to 1350 nm": 2.7}, "mean_interband_ε2_from_800_to_2500_nm": 54}, "ground_state": {"method": "r²SCAN", "program": "dft", "energy_above_hull_meV_per_atom": 74, "magnetic_order": "none"}, "notes_on_the_results": {"notes": ["The free electrons' plasma energy is 5.95 eV (7.0 along a, 5.4 perpendicular to the ab plane and 5.3 along b). The plasmon is given for light polarised in the direction in which the crystal conducts best. With the transitions between bands, the lowest plasmon lies at 11.77 eV, where that polarisation's ε₁ rises through zero and ε₂, with the free electrons' part, is 0.79.", "For light polarised in the direction in which the crystal conducts best, the ε₂ of the transitions between bands is already over 1 at 0.3 eV, the lowest energy that is looked at, so no onset is given. A clear window, in which it stays under 1 just above the plasmon, is looked for only where the plasmon lies under 5 eV.", "At 633 nm, depending on the polarisation, the reflectance runs from 72 to 76%, a contrast of 4 points.", "The absorption of a small sphere of it in water has no strong, clear peak between 0.5 and 5 eV, but rises to 117 μm² per μm³ by 5 eV. The sphere's plasmon needs ε₁ near −3.5 and a small ε₂."]}, "run_times": {"this_property": ["r²SCAN single point with independent-particle optics (13 atoms, 375 k-points, 150 bands, k·p interpolation between the k-points): 71 s on 16 vCPUs (AMD EPYC)."]}}